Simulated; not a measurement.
{"formula": "La14AlSn", "space_group": "P4/mmm", "property": "a calculation that gave no result", "of": {"calculation": "a Mössbauer calculation", "settings": {"element": "Sn"}}, "method": {"name": "a Mössbauer calculation, for the crystal as relaxed in r²SCAN", "program": "dft"}, "caution": "The crystal's structure or ground state is in some doubt; see the notes after the results.", "structure": {"cell": {"a": 7.279, "c": 10.428}, "sites": [["La", "1a", 0, 0, 0], ["La", "1c", 0.5, 0.5, 0], ["La", "2e", 0, 0.5, 0.5], ["La", "2f", 0, 0.5, 0], ["La", "8r", 0.2474, 0.2474, 0.2616], ["Al", "1b", 0, 0, 0.5], ["Sn", "1d", 0.5, 0.5, 0.5]], "relaxed_in": "r²SCAN", "starting_structure": "a calculated one from the Alexandria database"}, "ground_state": {"method": "r²SCAN", "program": "dft", "energy_above_hull_meV_per_atom": 28, "magnetic_order": "antiferromagnetic"}, "notes_on_the_results": {"notes": ["The electrons settled in another state when they were calculated again.", "The remaining notes are on the crystal's structure and ground state.", "Only some starts reach its moments, and DFT often gives such a metal moments that the real one lacks, so this one's may not be real.", "Against the structure on which the magnetic orders were first compared, the lowest one's relaxation strains the crystal by up to 2.1%."]}, "run_times": {"this_calculation": ["r²SCAN single point with electric field gradients, 2 runs (32 atoms, 100 k-points, spin-polarised): 3.8 to 4.8 min each on 16 vCPUs (AMD EPYC)."]}}